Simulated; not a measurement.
{"formula": "La2SnSe", "space_group": "I4_1/amd", "property": "band gap", "method": {"name": "HSE06, without phonons or spin–orbit coupling, but for the values that name the coupling", "program": "dft", "known_error": "In our tests HSE06 closed several narrow gaps, of up to 0.3 eV, and an optical one of 0.75 eV. A zero can also be false where the real crystal has a lower symmetry."}, "notes": ["The calculation keeps the crystal's symmetry, so it could miss a gap that needs orbitals or charges to order, or atoms to pair."], "values": {"band_gap_eV": 0.0, "band_gap_with_spin_orbit_eV": 0.0}, "structure": {"origin_choice": 2, "cell": {"a": 6.344, "c": 12.69}, "sites": [["La", "8e", 0, 0.25, 0.1295], ["Sn", "4a", 0, 0.75, 0.125], ["Se", "4b", 0, 0.25, 0.375]], "relaxed_in": "r²SCAN+rVV10", "starting_structure": "a calculated one from the Alexandria database"}, "ground_state": {"method": "r²SCAN+rVV10", "program": "dft", "energy_above_hull_meV_per_atom": 11, "band_gap_eV": 0.0, "band_gap_with_spin_orbit_eV": 0.0, "magnetic_order": "none"}, "notes_on_the_results": {"notes": ["The valence and conduction bands overlap, by at least 0.38 eV.", "When HSE06 is made self-consistent with spin–orbit coupling, any gap is still under 0.05 eV."]}, "run_times": {"this_property": ["HSE06 single point with band energies (8 atoms, 75 k-points, bands at 7 k-points): 3.1 min on 16 vCPUs (AMD EPYC).", "HSE06+SOC single point with band energies (8 atoms, 75 k-points, bands at 2 k-points): 7.1 min on 32 vCPUs (Intel Xeon).", "Together these used 4.6 vCPU-hours."]}}